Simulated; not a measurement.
{"step": "CH3OH* → CH2OH* + H*", "covered_by": "PhEt*, 2 in the cell, or 1.2 a nm²", "abbreviations": {"PhEt": "ethylbenzene, C8H10"}, "face": "Mo(321)", "about": "Part of a network of reactions for the thermal atomic layer deposition of Mo on itself. The slab was cut from the crystal at rev-vdW-DF2's lattice (a = 3.149 Å), and is 8.2 Å thick, with its lowest 45% of atoms held. It has narrow (110) terraces, between close-packed steps. In rev-vdW-DF2's tests of this slab with Cl, CO and an adatom, a finer k-mesh than the energies' moved an energy of adsorption by up to 0.02 eV (0.9%), a wider cell (where the site was the same) by 0.010 eV (0.5%), and more held layers by 0.007 eV (0.4%), where the percentages are of those energies' mean size.", "method": "Plane-wave PAW DFT in our DFT code. rev-vdW-DF2 made the structures and vibrations, from starts that learned potentials proposed, and r²SCAN+rVV10, optB88-vdW and RPBE are single points on those structures. optB88-vdW is close kin to rev-vdW-DF2, so their agreement shows little. RPBE has no dispersion, so it binds large fragments too weakly, to the slab and to each other. A star marks what is adsorbed. Energies are electronic, with no zero-point energy unless they say so. PET-MAD ran with D3 dispersion. The slab is Mo99, with its lowest 45 atoms held, in a cell of 1.67 nm² by 27.5 Å, with a dipole correction. Its k-mesh is 2×2 shifted for structures and 2×2 shifted for energies, which are extrapolated from a Gaussian smearing of 0.2 eV. Each energy had a search for lower electronic states. rev-vdW-DF2's also tested for a magnet, and the other methods have spin only where it found one. In a bond or a structure the slab's atoms are marked (s) and the layer's (l), and z is from the slab's highest atom under the layer alone. Atoms count as bonded within 1.22 times the sum of their covalent radii plus 0.1 Å, and hollows of different stacking aren't told apart. Wavenumbers are with the slab held still, so by the reduced mass the stretch of a bond to one of its atoms is too low, by up to about half where that atom is much the lighter. The layer is held still too, so the stretch of a heavy atom's bond to one of its light atoms can be several times too low. The layer's copies are spectators, and whatever the equation names is added to them. Every structure has that same count, which stay whole on the slab but are arranged anew, and its energy is taken against the layer alone, as its own search arranged it, which needn't be the lowest way. What is added can squeeze the spectators into the rest of a small cell, which can cost more than on a wide face at this coverage. Only a metal atom that is added, bare or in a complex, may bond to spectators, and not if one of its ligands is their like. Any other bond to one counts as another species, and so as another step. Whether such a layer would form, or last at a process's temperature, isn't tested here. Each reactant and product is at its lowest found, in a cell of its own with the whole layer.", "the_layer_alone_in_rev-vdW-DF2": {"copies_by_their_bonds": {"C to 1 Mo (×2); C to 2 Mo (×4)": 1, "C to 1 Mo (×3); C to 2 Mo (×4); H to 1 Mo": 1}}, "search": "The learned potential PET-MAD began 18 scans and 40 guesses with the bonds half made, tried tops in 112 further arrangements of the spectators, and refined the lowest. DFT tried 3 of its lowest paths, and a lower one may exist. Moves between sites, of the spectators too, are taken to be faster than the step.", "known_errors": ["Against 15 barriers of small molecules on Ru, Rh, Ir and NiAl, derived from measurements (three are those of functionals that match molecular beams, one of them RPBE), the mean absolute error was 0.41 eV (46% of the mean size) in rev-vdW-DF2, 0.50 (55%) in r²SCAN+rVV10, 0.35 (39%) in optB88-vdW and 0.16 (18%) in RPBE. On average rev-vdW-DF2 put the 7 from the gas 0.56 eV (77%) too low, the 5 splittings on the surface 0.29 eV (31%) too low and the 3 recombinations 0.28 eV (22%) too high. In rev-vdW-DF2, 29 differences between them of over 0.2 eV (0.87 on average) were 58% off, and 86% had the right sign. So rev-vdW-DF2 missed our pass mark (0.2 eV and 25%, with differences under 50% off and 85% right in sign). RPBE met it. Trends between faces are barely tested. No measured case had a halogen, a precursor or a large ligand, or was on Mo or a silicide.", "That check is of clean faces. Among spectators only two values were checked, water's binding among O on Ru and CO's barrier to burning among O on Rh (with 0.44 of a layer, against the measured 0.5), and the mean absolute error was 0.18 eV (20% of the mean size) in rev-vdW-DF2, 0.33 (37%) in r²SCAN+rVV10, 0.18 (21%) in optB88-vdW and 0.27 (30%) in RPBE. These are too few for a pass.", "A lower arrangement may exist. A fragment that is no step's reactant has seldom had such a start.", "Of 161 random states and tops on covered faces, a search twice as long from another seed found one lower by over 0.1 eV for 29 (18%), by 1.12 eV at most, and only a higher one for 25. It found one for 1 of the 2 that had none.", "In 14 random cases with no spin in the narrower cells, VASP's r²SCAN+rVV10 gave the saddles' heights over their two ends within 0.008 eV of this program's on average (1.0% of their mean size), and 0.04 eV at worst."], "outcome": "The top is a saddle that was converged on DFT's forces, with a negative curvature along its mode. DFT relaxations from its two sides gave the structures before and after it. Those could stop at 0.05 eV/Å, so either may be a shelf and no true minimum.", "top_above_the_reactants_eV": {"covered": {"rev-vdW-DF2": 0.68, "r²SCAN+rVV10": 0.65, "optB88-vdW": 0.72, "RPBE": 0.83, "range": "0.18 eV, 25% of their mean size (0.07 eV without RPBE)"}, "clean": {"rev-vdW-DF2": 0.67, "r²SCAN+rVV10": 0.69, "optB88-vdW": 0.75, "RPBE": 0.83}}, "top_above_the_free_molecule_eV": {"covered": {"rev-vdW-DF2": -0.24, "r²SCAN+rVV10": -0.37, "optB88-vdW": -0.24, "RPBE": 0.63, "range": "1.00 eV, 270% of their mean size (0.13 eV without RPBE)", "signs": "differ, but only by RPBE's"}, "clean": {"rev-vdW-DF2": -0.37, "r²SCAN+rVV10": -0.5, "optB88-vdW": -0.3, "RPBE": 0.38}}, "top_above_the_products_eV": {"covered": {"rev-vdW-DF2": 1.35, "r²SCAN+rVV10": 1.49, "optB88-vdW": 1.34, "RPBE": 1.42, "range": "0.15 eV, 11% of their mean size (0.15 eV without RPBE)"}, "clean": {"rev-vdW-DF2": 1.27, "r²SCAN+rVV10": 1.43, "optB88-vdW": 1.32, "RPBE": 1.37}}, "reaction_energy_eV": {"covered": {"rev-vdW-DF2": -0.67, "r²SCAN+rVV10": -0.85, "optB88-vdW": -0.62, "RPBE": -0.59, "range": "0.26 eV, 38% of their mean size (0.23 eV without RPBE)", "signs": "agree"}, "clean": {"rev-vdW-DF2": -0.6, "r²SCAN+rVV10": -0.74, "optB88-vdW": -0.57, "RPBE": -0.54}}, "rise_of_the_top_from_the_clean_face_eV": {"rev-vdW-DF2": 0.13, "r²SCAN+rVV10": 0.13, "optB88-vdW": 0.06, "RPBE": 0.25, "range": "0.19 eV, 133% of their mean size (0.07 eV without RPBE)", "signs": "agree"}, "rates": {"about": "By transition-state theory, at kT/h over the highest in free energy of the top and the two sides, with no tunnelling, diffusion or count of equivalent paths. Where two fragments meet, a constant is per site, and is to be multiplied by both coverages. The adsorbate's atoms vibrate harmonically on a rigid slab, with imaginary modes and those under 50 cm⁻¹ raised to that, which understates the entropy of what is loosely bound. They leave out the layer's own vibrations and the entropy of its arrangements.", "°C": [200, 300, 400], "forward": {"rev-vdW-DF2_zero_point_change_to_the_top_eV": -0.15, "rev-vdW-DF2_prefactor_over_the_top_at_300_°C_per_s": "1.4e+12", "log10_rate_constant_per_s": {"rev-vdW-DF2": [6.5, 7.5, 8.2], "r²SCAN+rVV10": [6.8, 7.8, 8.5], "optB88-vdW": [6.1, 7.2, 7.9], "RPBE": [4.8, 6.2, 7.1], "range": [2.0, 1.6, 1.4], "range_without_RPBE": [0.7, 0.6, 0.6]}}, "backward": {"rev-vdW-DF2_zero_point_change_to_the_top_eV": 0.02, "rev-vdW-DF2_prefactor_over_the_top_at_300_°C_per_s": "5.7e+12", "log10_rate_constant_per_s": {"rev-vdW-DF2": [-1.9, 0.7, 2.5], "r²SCAN+rVV10": [-3.4, -0.5, 1.5], "optB88-vdW": [-1.7, 0.8, 2.6], "RPBE": [-2.6, 0.1, 2.0], "range": [1.7, 1.3, 1.1], "range_without_RPBE": [1.7, 1.3, 1.1]}}, "from_the_gas": {"about": "Of an ideal gas that is trapped at every collision, and then either leaves or takes this step, on 15 sites a nm². It assumes a free way to where the path begins, which may be a ready hole in the layer, so the real chance may be orders of magnitude lower.", "collisions_per_site_and_s_at_10_Pa": [14000.0, 13000.0, 12000.0], "log10_chance_per_collision_if_the_way_in_is_free": {"rev-vdW-DF2": [-0.6, -1.0, -1.4], "r²SCAN+rVV10": [0.0, -0.2, -0.5], "optB88-vdW": [-0.6, -1.1, -1.4], "RPBE": [-9.8, -8.7, -7.9], "range": [9.8, 8.5, 7.4], "range_without_RPBE": [0.6, 0.9, 0.9]}}}, "in_rev-vdW-DF2": {"apart": {"CH3OH*": "O to 1 Mo", "CH2OH*": "C to 2 Mo; O to 1 Mo", "H*": "H to 2 Mo"}, "along_the_path": {"before": {"eV_against_the_top_on_the_structures_mesh": -0.6, "parting_C1–H3_Å": 1.1, "bonded": "O to 1 Mo"}, "top": {"eV_against_the_top_on_the_structures_mesh": 0.0, "parting_C1–H3_Å": 1.37, "bonded": "C to 1 Mo; H to 1 Mo; O to 1 Mo"}, "after": {"eV_against_the_top_on_the_structures_mesh": -1.14, "parting_C1–H3_Å": 2.81, "bonded": "C to 2 Mo; H to 2 Mo; O to 1 Mo"}}, "at_the_top": {"bonds_to_the_slab_Å": {"C1–Mo(s)": [2.33], "H3–Mo(s)": [1.83], "O5–Mo(s)": [2.31]}, "own_bonds_Å": {"C1–H2": 1.1, "C1–H3": 1.37, "C1–H4": 1.1, "C1–O5": 1.5, "O5–H6": 0.99}, "bader_charge_e": -0.33, "bader_charges_e": {"C1": 0.16, "H2": 0.06, "H3": -0.09, "H4": 0.04, "O5": -1.04, "H6": 0.54}, "work_function_eV": {"the_layer_alone": 3.6, "with_it": 3.62}, "wavenumbers_cm-1": "843i 76 132 181 261 282 600 652 748 847 1128 1207 1285 1371 1740 2960 3031 3256", "to_the_nearest_spectators_Å": ["H3–H(l) 2.34", "H6–H(l) 2.35"], "structure_Å": "C1 0.00 0.00 2.14; H2 0.59 -0.81 2.59; H3 -1.03 -0.60 1.46; H4 -0.69 0.42 2.88; O5 0.98 1.09 1.83; H6 0.46 1.81 1.38; Mo(s) -0.06 -0.70 -0.09; Mo(s) 2.31 0.73 -0.02; H(l) -3.17 0.25 1.89; H(l) 1.61 3.84 1.57"}}, "notes": ["Some of the clean face's values are from a cell of another width."], "doubts": ["The barrier to getting through the layer from the gas has no estimate here, and may be what limits this step."], "run_times": ["a search for a fragment's layers with the learned potential PET-MAD (225 atoms): 5,498 s on 16 vCPUs (AMD EPYC).", "anneals by molecular dynamics, and relaxations with a learned potential, and not DFT (135 atoms): 91 s on one shared H100.", "relaxations with a learned potential, and not DFT (135 atoms): 1 s on one shared H100.", "rev-vdW-DF2 relaxation of a slab in our DFT code, 4 runs (135 atoms): 321 to 758 s each on 16 vCPUs (AMD EPYC, Intel Xeon).", "rev-vdW-DF2 single point on a slab in our DFT code, with a search for lower electronic states, 3 runs (135 to 141 atoms): 79 to 1,132 s each on 16 vCPUs (AMD EPYC, Intel Xeon).", "a search for a fragment's poses with the learned potential PET-MAD (105 atoms): 168 s on 16 vCPUs (Intel Xeon).", "a search for a step's saddles with the learned potential PET-MAD, 2 runs (105 to 141 atoms): 635 to 2,823 s each on 16 vCPUs (AMD EPYC).", "a search for a fragment's poses among spectators with the learned potential PET-MAD (141 atoms): 516 s on 16 vCPUs (Intel Xeon).", "rev-vdW-DF2 search for a saddle and its ends in our DFT code, with the learned potential PET-MAD choosing the steps (141 atoms): 2,684 s on 16 vCPUs (AMD EPYC).", "r²SCAN+rVV10 single point on a slab in our DFT code, with a search for lower electronic states, 2 runs (135 to 141 atoms): 502 to 721 s each on 16 vCPUs (AMD EPYC, Intel Xeon).", "optB88-vdW single point on a slab in our DFT code, with a search for lower electronic states, 2 runs (135 to 141 atoms): 86 to 113 s each on 16 vCPUs (AMD EPYC).", "RPBE single point on a slab in our DFT code, with a search for lower electronic states, 2 runs (135 to 141 atoms): 60 to 95 s each on 16 vCPUs (AMD EPYC, Intel Xeon).", "rev-vdW-DF2 force constants of an adsorbate by finite differences in our DFT code (141 atoms): 3,607 s on 16 vCPUs (Intel Xeon)."]}